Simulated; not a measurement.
{"step": "CF3C(O)CHC(CF)O* → CF2C(O)CHC(CF)O* + F*", "face": "θ-CuAl₂(101)", "about": "Part of a network of reactions for the thermal atomic layer deposition of CuAl2 on itself. The slab was cut from the crystal at rev-vdW-DF2's lattice (a = 6.044, c = 4.870 Å), and is 6.3 Å thick, with its lowest 42% of atoms held and Al and Cu outermost. In rev-vdW-DF2 its surface energy is 20% above that of the lowest face that was tried, (001), at chemical potentials midway between those of the film's equilibria with its two neighbouring solids. In rev-vdW-DF2's tests of this slab with Cl, CO and an adatom, a finer k-mesh than the energies' moved an energy of adsorption by up to 0.03 eV (2.5%), a wider cell (where the site was the same) by 0.01 eV (1.1%), and more held layers by 0.11 eV (10.4%), where the percentages are of those energies' mean size. By rev-vdW-DF2's static energies this ending would take up more Al even at the film's Al-poor limit, so a lone fragment here binds to a face that would probably be partly covered. The film is taken to be this form of the crystal, though it may grow in another, or be amorphous.", "method": "Plane-wave PAW DFT in our DFT code. rev-vdW-DF2 made the structures and vibrations, from starts that learned potentials proposed, and r²SCAN+rVV10, optB88-vdW and RPBE are single points on those structures. optB88-vdW is close kin to rev-vdW-DF2, so their agreement shows little, and RPBE has no dispersion, so it binds large fragments too weakly. A star marks what is adsorbed. Each fragment is alone in its cell on a clean face, where a film that grows is crowded and rough. Energies are electronic, with no zero-point energy unless they say so. The slab is Al64Cu32, with its lowest 40 atoms held, in a cell of 1.88 nm² by 25 Å, with a dipole correction. Its k-mesh is 2×2 shifted for structures and 2×2 shifted for energies, which are extrapolated from a Gaussian smearing of 0.2 eV. Each energy had a search for lower electronic states. rev-vdW-DF2's also tested for a magnet, and the other methods have spin only where it found one. Wavenumbers are with the slab held still, so by the reduced mass the stretch of a bond to one of its atoms is too low, by up to about half where that atom is much the lighter. Reactants and products are each at their lowest found, and apart, from runs that aren't among those timed here. Atoms count as bonded within 1.22 times the sum of their covalent radii plus 0.1 Å, and hollows of different stacking aren't told apart.", "search": "The learned potential PET-MAD began 18 scans and 40 guesses with the bonds half made, and refined the lowest, which it also tried at 24 other places. Another learned potential climbed from 32 copies of the lowest tops. DFT tried 3 of the lowest paths, and a lower one may exist. Moves between sites and conformers are taken to be faster than the step. One calculator jumped between all these structures, which is the likely cause of any warning on its trajectory's energy.", "known_errors": ["Against 15 barriers of small molecules on Ru, Rh, Ir and NiAl, derived from measurements (three are those of functionals that match molecular beams, one of them RPBE), the mean absolute error was 0.41 eV (46% of the mean size) in rev-vdW-DF2, 0.50 (55%) in r²SCAN+rVV10, 0.35 (39%) in optB88-vdW and 0.16 (18%) in RPBE. On average rev-vdW-DF2 put the 7 from the gas 0.56 eV (77%) too low, the 5 splittings on the surface 0.29 eV (31%) too low and the 3 recombinations 0.28 eV (22%) too high. In rev-vdW-DF2, 29 differences between them of over 0.2 eV (0.87 on average) were 58% off, and 86% had the right sign. So rev-vdW-DF2 missed our pass mark (0.2 eV and 25%, with differences under 50% off and 85% right in sign). RPBE met it. Trends between faces are barely tested. No measured case had a halogen, a precursor or a large ligand, or was on Mo or a silicide.", "A random 162 steps were searched again on PET-MAD alone, about three times as hard and from another seed. In rev-vdW-DF2 its top was over 0.1 eV lower (about 14% of a typical barrier) in 24, and that much higher in 11. Only 10 of the lower ones were converged saddles that lead to the products, and those were at most 0.5 eV lower.", "As a test of the program alone, VASP made r²SCAN+rVV10 single points on the same structures for 1099 steps of smaller fragments without spin. Its barriers differed from our DFT code's by a mean 0.004 eV (0.6% of their mean size), and by at most 0.03."], "outcome": "The top is a saddle that was converged on DFT's forces, with a negative curvature along its mode. DFT relaxations from its two sides gave the structures before and after it. Those could stop at 0.05 eV/Å, so either may be a shelf and no true minimum.", "top_above_the_reactants_eV": {"rev-vdW-DF2": 0.61, "r²SCAN+rVV10": 0.71, "optB88-vdW": 0.58, "RPBE": 0.84, "range": "0.26 eV, 38% of their mean size (0.13 eV without RPBE)"}, "reaction_energy_eV": {"rev-vdW-DF2": -0.65, "r²SCAN+rVV10": -0.86, "optB88-vdW": -0.73, "RPBE": -0.32, "range": "0.54 eV, 84% of their mean size (0.21 eV without RPBE)", "signs": "agree"}, "rates": {"about": "By transition-state theory, at kT/h over the highest in free energy of the top and the two sides, with no tunnelling, diffusion or count of equivalent paths. Where two fragments meet, a constant is per site, and is to be multiplied by both coverages. The adsorbate's atoms vibrate harmonically on a rigid slab, with imaginary modes and those under 50 cm⁻¹ raised to that, which understates the entropy of what is loosely bound.", "°C": [200, 300, 400], "forward": {"rev-vdW-DF2_zero_point_change_to_the_top_eV": -0.06, "rev-vdW-DF2_prefactor_over_the_top_at_300_°C_per_s": "3.1e+12", "log10_rate_constant_per_s": {"rev-vdW-DF2": [6.7, 7.7, 8.5], "r²SCAN+rVV10": [5.5, 6.8, 7.7], "optB88-vdW": [7.0, 8.0, 8.7], "RPBE": [4.2, 5.7, 6.8], "range": [2.8, 2.3, 1.9], "range_without_RPBE": [1.5, 1.2, 1.0]}}, "backward": {"rev-vdW-DF2_zero_point_change_to_the_top_eV": -0.01, "rev-vdW-DF2_prefactor_over_the_top_at_300_°C_per_s": "1.1e+12", "log10_rate_constant_per_s": {"rev-vdW-DF2": [-1.2, 1.1, 2.7], "r²SCAN+rVV10": [-4.7, -1.8, 0.3], "optB88-vdW": [-1.8, 0.6, 2.3], "RPBE": [-0.3, 1.9, 3.4], "range": [4.4, 3.7, 3.1], "range_without_RPBE": [3.5, 2.9, 2.4]}}}, "in_rev-vdW-DF2": {"apart": {"CF3C(O)CHC(CF)O*": "O to 2 Al; C to 1 Al and 1 Cu; O to 1 Al", "F*": "F to 1 Al", "CF2C(O)CHC(CF)O*": "O to 2 Al; C to 1 Al and 1 Cu; O to 1 Al and 1 Cu"}, "along_the_path": {"before": {"eV_against_the_top_on_the_structures_mesh": -0.59, "parting_C9–F11_Å": 1.36, "bonded": "O to 2 Al; C to 1 Al and 1 Cu; O to 1 Al"}, "top": {"eV_against_the_top_on_the_structures_mesh": 0.0, "parting_C9–F11_Å": 1.67, "bonded": "O to 2 Al; C to 1 Al and 1 Cu; O to 1 Al; F to 1 Al"}, "after": {"eV_against_the_top_on_the_structures_mesh": -1.27, "parting_C9–F11_Å": 3.96, "bonded": "O to 2 Al; C to 1 Al and 1 Cu; O to 1 Al; F to 1 Al"}}, "at_the_top": {"bonds_to_the_slab_Å": {"O1–Al(s)": [1.9, 2.07], "C3–Al(s)": [2.02], "C3–Cu(s)": [2.24], "O8–Al(s)": [1.83], "F11–Al(s)": [2.06]}, "own_bonds_Å": {"O1–C2": 1.37, "C2–C3": 1.4, "C3–F4": 1.39, "C2–C5": 1.43, "C5–C7": 1.38, "C7–O8": 1.35, "C7–C9": 1.47, "C9–F10": 1.32, "C9–F11": 1.67, "C9–F12": 1.32}, "bader_charge_e": -2.75, "bader_charges_e": {"O1": -1.43, "C2": 0.5, "C3": -0.14, "F4": -0.64, "C5": -0.01, "C7": 0.61, "O8": -1.31, "C9": 1.52, "F10": -0.62, "F11": -0.71, "F12": -0.62}, "work_function_eV": {"clean": 4.58, "with_it": 4.5}, "d_band_centre_of_the_bonded_atoms_when_clean_eV": -3.3, "largest_move_of_a_slab_atom_Å": 0.37, "wavenumbers_cm-1": "432i 59 68 96 127 144 164 172 183 209 227 260 270 334 347 362 433 471 552 577 596 604 665 721 823 880 917 1011 1060 1211 1250 1251 1314 1405 1526 3122", "structure_Å": "O1 0.00 0.00 0.85; C2 0.93 -0.72 1.57; C3 2.28 -0.38 1.40; F4 3.11 -0.92 2.37; C5 0.47 -1.83 2.33; H6 1.20 -2.32 2.97; C7 -0.78 -2.40 2.23; O8 -1.79 -2.00 1.42; C9 -1.08 -3.64 2.97; F10 -2.35 -3.82 3.29; F11 -0.84 -4.97 2.00; F12 -0.28 -3.95 3.97; Al(s) 0.19 1.64 -0.41; Al(s) -1.60 -0.72 0.12; Cu(s) 2.69 -1.75 -0.33; Al(s) 2.97 0.89 -0.01; Al(s) -1.45 -5.75 0.19"}}, "notes": ["Whatever has over nine atoms other than H is in a wider cell than the rest. Each energy is taken against its own cell's clean slab."], "run_times": ["a search for a fragment's poses with the learned potential PET-MAD (108 atoms): 1,354 s on 16 vCPUs (AMD EPYC).", "a search for a step's saddles with the learned potential PET-MAD (108 atoms): 1,388 s on 16 vCPUs (Intel Xeon).", "rev-vdW-DF2 search for a saddle and its ends in our DFT code, with the learned potential PET-MAD choosing the steps, 2 runs (108 atoms): 822 to 848 s each on 16 vCPUs (AMD EPYC, Intel Xeon).", "rev-vdW-DF2 relaxation of a slab in our DFT code (96 atoms): 142 s on 16 vCPUs (Intel Xeon).", "rev-vdW-DF2 single point on a slab in our DFT code, with a search for lower electronic states, 3 runs (96 to 108 atoms): 40 to 200 s each on 16 vCPUs (AMD EPYC, Intel Xeon).", "r²SCAN+rVV10 single point on a slab in our DFT code, with a search for lower electronic states, 2 runs (96 to 108 atoms): 136 to 457 s each on 16 vCPUs (Intel Xeon).", "optB88-vdW single point on a slab in our DFT code, with a search for lower electronic states, 2 runs (96 to 108 atoms): 31 to 125 s each on 16 vCPUs (AMD EPYC, Intel Xeon).", "RPBE single point on a slab in our DFT code, with a search for lower electronic states, 2 runs (96 to 108 atoms): 27 to 33 s each on 16 vCPUs (AMD EPYC).", "searches for saddles and their ends with a learned potential, and not DFT (108 atoms): 52 s on one shared H100.", "rev-vdW-DF2 force constants of an adsorbate by finite differences in our DFT code, 2 runs (108 atoms): 1,156 to 2,070 s each on 16 vCPUs (AMD EPYC, Intel Xeon)."]}